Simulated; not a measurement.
{"formula": "CsRa2Ni2F9", "space_group": "R3m", "property": "orbital make-up of the electronic states", "method": {"name": "r²SCAN+U (U = 2.4 eV on Ni), with Löwdin's projections of the states", "program": "our DFT code", "known_error": "In our tests on eleven compounds of Cr to Ni, VASP's U, which acts on other orbitals than our DFT code's, gave the d states 1 to 9 points more of the valence edge, in one made the lowest empty state another band's, and moved the d states' centre up by up to 0.4 eV and the anion's p down by up to 0.6 in the five where those were compared, while another choice of orbitals often changes a share by 10 to 60% of itself."}, "notes": ["Our DFT code projects the states on free atoms' orbitals, made orthogonal by Löwdin's method, and our own script averages over energy, so counts and shares are approximate.", "A shell's centre is the mean energy of the middle 80% of its filled states, over all its element's atoms, and its marks are the means around their 10% and 90% points. Its count includes its share of the bonds, so a formally empty shell has one too.", "What a shell has below the lowest energy that is counted, as in the 2s bands of N, O and F, is left out, so its count can be short.", "Energies are from the valence-band top, and states are counted down to −12 eV, or −17 for Cs 5p. A shell may have gaps between its marks, so its centre is a mean and needn't be a level. Weight in a distant band can pull a mark far out, and the centre too.", "The U lowers the filled states of the shell that it acts on and raises the empty ones, so these figures depend on its size.", "The shares of the highest filled and the lowest empty state are means over any states that are degenerate with them. Those within 0.3 eV can differ, since a flatter band nearby can outweigh that state.", "The rest of the states lies in shells that aren't named, such as most elements' outer s, or in no orbital, as between the atoms. Most metals' empty p shells aren't projected on, so their neighbours' counts and shares take in part of that weight.", "The empty d shell of Ra is projected on for the shares, and not for the counts.", "The empty d shell of Cs isn't projected on, so the other atoms' shares take in part of that weight.", "The d shell of Ra is wide enough to take in part of the neighbours' states, so its weight in the filled states can be too high.", "These states are calculated without spin–orbit coupling, which would split Cs 5p.", "The remaining notes are on the crystal's structure and ground state.", "Nearly all the compounds of Ra from which the hull is built are copies of like elements' compounds, so a missing competing phase is likelier than usual.", "In our tests on five chlorides and bromides, the gap in r²SCAN with a U was up to 1.5 eV too narrow. We have tested no fluoride, whose gap may be several eV too narrow.", "r²SCAN+U can choose the wrong magnetic order, or give one to a crystal that really has none."], "structure": {"cell": {"a": 5.913, "c": 21.69}, "sites": [["Cs", "3a", 0, 0, 0], ["Ra", "3a", 0, 0, 0.2151], ["Ra", "3a", 0, 0, 0.4209], ["Ni", "3a", 0, 0, 0.6047], ["Ni", "3a", 0, 0, 0.8264], ["F", "9b", 0.1611, 0.8389, 0.5448], ["F", "9b", 0.167, 0.833, 0.317], ["F", "9b", 0.1639, 0.8361, 0.7796]], "relaxed_in": "r²SCAN+U (U = 2.4 eV on Ni)", "starting_structure": "a guess, made by putting other elements into another crystal's structure, with its cell estimated from like compounds, by learned potentials and a fit to DFT's volumes"}, "values": {"filled_shells": {"Cs 5p": {"electrons_per_atom": 5.9, "centre_eV": -5.01, "lower_mark_eV": -5.4, "upper_mark_eV": -2.5}, "Ni 3d": {"electrons_per_atom": 8.2, "centre_eV": -1.52, "lower_mark_eV": -4.3, "upper_mark_eV": -0.1}, "F 2p": {"electrons_per_atom": 5.8, "centre_eV": -2.22, "lower_mark_eV": -4.2, "upper_mark_eV": -0.7}}, "shares_within_0.3_eV_of_the_valence_band_top_percent": {"Ni 3d": 63, "F 2p": 36, "the rest": 1}, "shares_within_0.3_eV_of_the_conduction_band_bottom_percent": {"Ni 3d": 88, "F 2p": 9, "Ra 6d": 1, "the rest": 3}, "shares_of_the_highest_filled_state_percent": {"Ni 3d": 54, "F 2p": 42, "the rest": 3}, "shares_of_the_lowest_empty_state_percent": {"Ni 3d": 87, "F 2p": 6, "Ra 6d": 2, "the rest": 5}}, "ground_state": {"method": "r²SCAN+U", "program": "our DFT code", "energy_above_hull_meV_per_atom": 5, "magnetic_order": "ferrimagnetic"}, "notes_on_the_results": {"notes": ["The highest energy at which Cs 5p holds most of the states is −4.97 eV, with no empty range between that and the next filled states.", "The remaining notes are on the crystal's structure and ground state.", "Its opposed Ni moments are equal, as in an antiferromagnet, and it counts as ferrimagnetic only because no symmetry relates their sites."]}, "run_times": {"this_property": ["Our DFT code, r²SCAN+U single point with density of states, 2 runs (14 atoms, 5×5×5 k-mesh, 11×11×11 k-mesh for the density of states, spin-polarised): 87 s to 1.9 min each on 16 vCPUs (Intel Xeon).", "Of these, the runs added for the analysis of the shells (methods run: r²SCAN+U) used 31 vCPU-minutes.", "Of these, the runs added for the analysis of the band edges (methods run: r²SCAN+U) used 23 vCPU-minutes.", "A calculation may also rest on runs that weren't added for it."]}}